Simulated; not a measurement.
{"material": "amorphous P₀.₅Sc₀.₅O₁.₇₁N₀.₁₉ on 4H-SiC", "family": "amorphous insulators on GaN and silicon carbide", "design": {"channel": "4H-SiC", "host": "P", "guest": "Sc", "share": 0.5, "nitrogen": 0.1}, "what": "one periodic stack of amorphous P₀.₅Sc₀.₅O₁.₇₁N₀.₁₉ and 4H-SiC(0001), with two interfaces", "formula": "Sc18C120H24N8O72P18Si120", "method": "Quenched from the melt with the learned potential PET-MAD, and partly relaxed in r²SCAN with the channel's inner planes held. The barriers use this stack's line-up, HSE06 edges for the channel, and dielectric-dependent PBE0 edges for the vibrating glass. The channel is two mirrored halves, whose backs are capped with hydrogen and face each other across a gap.", "check_against_measurements": {"summary": "Barriers for holes were compared with 18 photoemission values from three groups, mostly of simple oxides on GaN. A change of insulator within one group's values was 0.63 eV off, against 1.03 eV for predicting no change, but among the metal oxides alone it was hardly better than predicting no change. Barriers for electrons failed the same check (1.6 eV off, no better than no change), and oxynitrides, the interface's own dipole and the other properties are unchecked.", "properties": {"barrier for holes": {"bar": "missed, with an error in a change of 0.63 eV, where 0.5 was allowed and predicting no change gives 1.03", "least_change_taken_as_resolved": "0.65 eV"}}, "failed": {"barrier for electrons": "an error in a change of 1.63 eV, against a bar of 0.50 and 1.60 for predicting no change"}}, "known_limit": "Against 12 measured cases on GaN and SiC, ten of this method's conduction edges were within about 0.8 eV, as often high as low. MgO's was about 3 eV too low, and that of an oxide of Al and Ti 1.5 eV too high. So a change in the barrier for electrons between insulators was no better than predicting none.", "caveats": ["By our own rule, a cell is partly crystallised if its cations' strongest Bragg peak is over half a perfect crystal's. Glassy ones have 0.15 to 0.4 of it, and some lie between.", "The hybrid's gaps of these glasses can miss those of real films by about 2 eV either way. Silica's is 9.9 eV against a measured 8.9 (Afanas'ev and Stesmans, 2000), and MgO's barriers on GaN are 2.3 eV for holes and 0.1 for electrons, against a measured 1.2 and 2.8 (Supardan and colleagues, 2019)."], "quench_ps": 13.8, "partly_crystallised": false, "strongest_bragg_peak_of_the_cations": 0.235, "barriers_ev": {"electrons": 2.579, "holes": 1.494}, "r2scan_gap_at_one_k_point_ev": 1.876, "largest_force_left_ev_angstrom": 0.141, "structure_from_learned_potential": {"lattice_angstrom": [[9.228, 5.328, 0.0], [-9.228, 5.328, 0.0], [0.0, 0.0, 46.269]], "sites_fractional": [["Si", 0.0025, 0.5068, 0.5953], ["Si", 0.1604, 0.8359, 0.5922], ["Si", 0.9942, 0.9984, 0.5894], ["Si", 0.1649, 0.335, 0.5898], ["Si", 0.3357, 0.6686, 0.5939], ["Si", 0.3302, 0.1685, 0.5904], ["Si", 0.493, 0.4952, 0.5902], ["Si", 0.6658, 0.8389, 0.597], ["Si", 0.5011, 0.0005, 0.5939], ["Si", 0.6641, 0.3346, 0.5928], ["Si", 0.8321, 0.6685, 0.5904], ["Si", 0.8377, 0.1703, 0.5924], ["C", 0.1672, 0.6709, 0.5806], ["C", 0.3319, 0.0009, 0.5804], ["C", 0.1627, 0.1661, 0.5776], ["C", 0.3311, 0.5012, 0.5776], ["C", 0.4999, 0.8352, 0.5797], ["C", 0.4975, 0.332, 0.5774], ["C", 0.6621, 0.6662, 0.5805], ["C", 0.83, 0.0, 0.5783], ["C", 0.6665, 0.1679, 0.5799], ["C", 0.8345, 0.5013, 0.5797], ["C", 0.9973, 0.8336, 0.5767], ["C", 0.0016, 0.3412, 0.5792], ["Si", 0.1666, 0.6672, 0.5387], ["Si", 0.3334, 0.9997, 0.5382], ["Si", 0.1658, 0.1665, 0.537], ["Si", 0.3331, 0.5007, 0.5373], ["Si", 0.5006, 0.834, 0.5388], ["Si", 0.4998, 0.3331, 0.5372], ["Si", 0.6655, 0.6671, 0.5384], ["Si", 0.8317, 0.9994, 0.5379], ["Si", 0.6663, 0.1661, 0.5385], ["Si", 0.8341, 0.5, 0.5383], ["Si", 0.9995, 0.8331, 0.5368], ["Si", 0.0002, 0.3355, 0.538], ["C", 0.1667, 0.5, 0.5244], ["C", 0.3333, 0.8333, 0.5244], ["C", 0.1667, 1.0, 0.5244], ["C", 0.3333, 0.3333, 0.5244], ["C", 0.5, 0.6667, 0.5244], ["C", 0.5, 0.1667, 0.5244], ["C", 0.6667, 0.5, 0.5244], ["C", 0.8333, 0.8333, 0.5244], ["C", 0.6667, 1.0, 0.5244], ["C", 0.8333, 0.3333, 0.5244], ["C", 0.0, 0.6667, 0.5244], ["C", 0.0, 0.1667, 0.5244], ["Si", 0.1667, 0.5, 0.4834], ["Si", 0.3333, 0.8333, 0.4834], ["Si", 0.1667, 1.0, 0.4834], ["Si", 0.3333, 0.3333, 0.4834], ["Si", 0.5, 0.6667, 0.4834], ["Si", 0.5, 0.1667, 0.4834], ["Si", 0.6667, 0.5, 0.4834], ["Si", 0.8333, 0.8333, 0.4834], ["Si", 0.6667, 1.0, 0.4834], ["Si", 0.8333, 0.3333, 0.4834], ["Si", 0.0, 0.6667, 0.4834], ["Si", 0.0, 0.1667, 0.4834], ["C", 0.1667, 0.6667, 0.4698], ["C", 0.3333, 0.0, 0.4698], ["C", 0.1667, 0.1667, 0.4698], ["C", 0.3333, 0.5, 0.4698], ["C", 0.5, 0.8333, 0.4698], ["C", 0.5, 0.3333, 0.4698], ["C", 0.6667, 0.6667, 0.4698], ["C", 0.8333, 0.0, 0.4698], ["C", 0.6667, 0.1667, 0.4698], ["C", 0.8333, 0.5, 0.4698], ["C", 0.0, 0.8333, 0.4698], ["C", 0.0, 0.3333, 0.4698], ["Si", 0.1667, 0.6667, 0.429], ["Si", 0.3333, 0.0, 0.429], ["Si", 0.1667, 0.1667, 0.429], ["Si", 0.3333, 0.5, 0.429], ["Si", 0.5, 0.8333, 0.429], ["Si", 0.5, 0.3333, 0.429], ["Si", 0.6667, 0.6667, 0.429], ["Si", 0.8333, 0.0, 0.429], ["Si", 0.6667, 0.1667, 0.429], ["Si", 0.8333, 0.5, 0.429], ["Si", 0.0, 0.8333, 0.429], ["Si", 0.0, 0.3333, 0.429], ["C", 1.0, 0.5, 0.4155], ["C", 0.1667, 0.8333, 0.4155], ["C", 0.0, 0.0, 0.4155], ["C", 0.1667, 0.3333, 0.4155], ["C", 0.3333, 0.6667, 0.4155], ["C", 0.3333, 0.1667, 0.4155], ["C", 0.5, 0.5, 0.4155], ["C", 0.6667, 0.8333, 0.4155], ["C", 0.5, 1.0, 0.4155], ["C", 0.6667, 0.3333, 0.4155], ["C", 0.8333, 0.6667, 0.4155], ["C", 0.8333, 0.1667, 0.4155], ["Si", 1.0, 0.5, 0.3746], ["Si", 0.1667, 0.8333, 0.3746], ["Si", 0.0, 0.0, 0.3746], ["Si", 0.1667, 0.3333, 0.3746], ["Si", 0.3333, 0.6667, 0.3746], ["Si", 0.3333, 0.1667, 0.3746], ["Si", 0.5, 0.5, 0.3746], ["Si", 0.6667, 0.8333, 0.3746], ["Si", 0.5, 1.0, 0.3746], ["Si", 0.6667, 0.3333, 0.3746], ["Si", 0.8333, 0.6667, 0.3746], ["Si", 0.8333, 0.1667, 0.3746], ["C", 0.1667, 0.6667, 0.361], ["C", 0.3333, 0.0, 0.361], ["C", 0.1667, 0.1667, 0.361], ["C", 0.3333, 0.5, 0.361], ["C", 0.5, 0.8333, 0.361], ["C", 0.5, 0.3333, 0.361], ["C", 0.6667, 0.6667, 0.361], ["C", 0.8333, 0.0, 0.361], ["C", 0.6667, 0.1667, 0.361], ["C", 0.8333, 0.5, 0.361], ["C", 0.0, 0.8333, 0.361], ["C", 0.0, 0.3333, 0.361], ["H", 0.1667, 0.6667, 0.3379], ["H", 0.3333, 0.0, 0.3379], ["H", 0.1667, 0.1667, 0.3379], ["H", 0.3333, 0.5, 0.3379], ["H", 0.5, 0.8333, 0.3379], ["H", 0.5, 0.3333, 0.3379], ["H", 0.6667, 0.6667, 0.3379], ["H", 0.8333, 0.0, 0.3379], ["H", 0.6667, 0.1667, 0.3379], ["H", 0.8333, 0.5, 0.3379], ["H", 0.0, 0.8333, 0.3379], ["H", 0.0, 0.3333, 0.3379], ["Si", 0.9953, 0.5089, 0.9979], ["Si", 0.1763, 0.8398, 0.001], ["Si", 0.003, 0.0015, 0.0005], ["Si", 0.1623, 0.334, 0.9972], ["Si", 0.3356, 0.6697, 0.0014], ["Si", 0.3376, 0.1745, 0.9995], ["Si", 0.5046, 0.5002, 0.9983], ["Si", 0.6675, 0.8335, 0.0], ["Si", 0.5022, 0.0008, 0.0022], ["Si", 0.6643, 0.3306, 0.0018], ["Si", 0.836, 0.6701, 0.001], ["Si", 0.8265, 0.1613, 0.0008], ["C", 0.1658, 0.6673, 0.0131], ["C", 0.3371, 0.0062, 0.0138], ["C", 0.168, 0.1724, 0.0129], ["C", 0.3326, 0.4994, 0.0111], ["C", 0.5003, 0.8331, 0.0151], ["C", 0.5007, 0.3357, 0.0145], ["C", 0.6686, 0.6683, 0.0131], ["C", 0.8357, 0.0006, 0.014], ["C", 0.6661, 0.1655, 0.0152], ["C", 0.8325, 0.5019, 0.0137], ["C", 0.0057, 0.8354, 0.0134], ["C", 0.9963, 0.3372, 0.0101], ["Si", 0.1659, 0.6664, 0.0545], ["Si", 0.334, 0.0015, 0.0547], ["Si", 0.1672, 0.1686, 0.054], ["Si", 0.3332, 0.4992, 0.0535], ["Si", 0.5002, 0.8331, 0.0551], ["Si", 0.4998, 0.3338, 0.0546], ["Si", 0.6668, 0.6667, 0.0541], ["Si", 0.8336, 0.0, 0.0545], ["Si", 0.6663, 0.1659, 0.0553], ["Si", 0.8335, 0.5005, 0.0546], ["Si", 0.0012, 0.8338, 0.0545], ["Si", 0.9995, 0.3344, 0.0535], ["C", 0.1667, 0.5, 0.0679], ["C", 0.3333, 0.8333, 0.0679], ["C", 0.1667, 1.0, 0.0679], ["C", 0.3333, 0.3333, 0.0679], ["C", 0.5, 0.6667, 0.0679], ["C", 0.5, 0.1667, 0.0679], ["C", 0.6667, 0.5, 0.0679], ["C", 0.8333, 0.8333, 0.0679], ["C", 0.6667, 1.0, 0.0679], ["C", 0.8333, 0.3333, 0.0679], ["C", 0.0, 0.6667, 0.0679], ["C", 0.0, 0.1667, 0.0679], ["Si", 0.1667, 0.5, 0.1088], ["Si", 0.3333, 0.8333, 0.1088], ["Si", 0.1667, 1.0, 0.1088], ["Si", 0.3333, 0.3333, 0.1088], ["Si", 0.5, 0.6667, 0.1088], ["Si", 0.5, 0.1667, 0.1088], ["Si", 0.6667, 0.5, 0.1088], ["Si", 0.8333, 0.8333, 0.1088], ["Si", 0.6667, 1.0, 0.1088], ["Si", 0.8333, 0.3333, 0.1088], ["Si", 0.0, 0.6667, 0.1088], ["Si", 0.0, 0.1667, 0.1088], ["C", 0.1667, 0.6667, 0.1225], ["C", 0.3333, 0.0, 0.1225], ["C", 0.1667, 0.1667, 0.1225], ["C", 0.3333, 0.5, 0.1225], ["C", 0.5, 0.8333, 0.1225], ["C", 0.5, 0.3333, 0.1225], ["C", 0.6667, 0.6667, 0.1225], ["C", 0.8333, 0.0, 0.1225], ["C", 0.6667, 0.1667, 0.1225], ["C", 0.8333, 0.5, 0.1225], ["C", 0.0, 0.8333, 0.1225], ["C", 0.0, 0.3333, 0.1225], ["Si", 0.1667, 0.6667, 0.1633], ["Si", 0.3333, 0.0, 0.1633], ["Si", 0.1667, 0.1667, 0.1633], ["Si", 0.3333, 0.5, 0.1633], ["Si", 0.5, 0.8333, 0.1633], ["Si", 0.5, 0.3333, 0.1633], ["Si", 0.6667, 0.6667, 0.1633], ["Si", 0.8333, 0.0, 0.1633], ["Si", 0.6667, 0.1667, 0.1633], ["Si", 0.8333, 0.5, 0.1633], ["Si", 0.0, 0.8333, 0.1633], ["Si", 0.0, 0.3333, 0.1633], ["C", 1.0, 0.5, 0.1767], ["C", 0.1667, 0.8333, 0.1767], ["C", 0.0, 0.0, 0.1767], ["C", 0.1667, 0.3333, 0.1767], ["C", 0.3333, 0.6667, 0.1767], ["C", 0.3333, 0.1667, 0.1767], ["C", 0.5, 0.5, 0.1767], ["C", 0.6667, 0.8333, 0.1767], ["C", 0.5, 1.0, 0.1767], ["C", 0.6667, 0.3333, 0.1767], ["C", 0.8333, 0.6667, 0.1767], ["C", 0.8333, 0.1667, 0.1767], ["Si", 1.0, 0.5, 0.2177], ["Si", 0.1667, 0.8333, 0.2177], ["Si", 0.0, 0.0, 0.2177], ["Si", 0.1667, 0.3333, 0.2177], ["Si", 0.3333, 0.6667, 0.2177], ["Si", 0.3333, 0.1667, 0.2177], ["Si", 0.5, 0.5, 0.2177], ["Si", 0.6667, 0.8333, 0.2177], ["Si", 0.5, 1.0, 0.2177], ["Si", 0.6667, 0.3333, 0.2177], ["Si", 0.8333, 0.6667, 0.2177], ["Si", 0.8333, 0.1667, 0.2177], ["C", 0.1667, 0.6667, 0.2313], ["C", 0.3333, 0.0, 0.2313], ["C", 0.1667, 0.1667, 0.2313], ["C", 0.3333, 0.5, 0.2313], ["C", 0.5, 0.8333, 0.2313], ["C", 0.5, 0.3333, 0.2313], ["C", 0.6667, 0.6667, 0.2313], ["C", 0.8333, 0.0, 0.2313], ["C", 0.6667, 0.1667, 0.2313], ["C", 0.8333, 0.5, 0.2313], ["C", 0.0, 0.8333, 0.2313], ["C", 0.0, 0.3333, 0.2313], ["H", 0.1667, 0.6667, 0.2544], ["H", 0.3333, 0.0, 0.2544], ["H", 0.1667, 0.1667, 0.2544], ["H", 0.3333, 0.5, 0.2544], ["H", 0.5, 0.8333, 0.2544], ["H", 0.5, 0.3333, 0.2544], ["H", 0.6667, 0.6667, 0.2544], ["H", 0.8333, 0.0, 0.2544], ["H", 0.6667, 0.1667, 0.2544], ["H", 0.8333, 0.5, 0.2544], ["H", 0.0, 0.8333, 0.2544], ["H", 0.0, 0.3333, 0.2544], ["O", 0.8701, 0.183, 0.626], ["N", 0.7564, 0.2335, 0.7375], ["O", 0.1266, 0.8446, 0.6279], ["O", 0.0768, 0.4379, 0.676], ["O", 0.6626, 0.3162, 0.9675], ["N", 0.1974, 0.4609, 0.9069], ["Sc", 0.3735, 0.155, 0.7068], ["P", 0.6405, 0.9935, 0.8506], ["O", 0.6839, 0.1036, 0.6699], ["Sc", 0.4821, 0.5013, 0.7083], ["O", 0.1738, 0.6248, 0.7909], ["N", 0.6646, 0.8463, 0.9638], ["P", 0.3356, 0.4685, 0.8916], ["O", 0.6332, 0.6437, 0.7357], ["N", 0.1416, 0.3219, 0.9587], ["N", 0.7767, 0.5433, 0.764], ["O", 0.5861, 0.1533, 0.7819], ["P", 0.6634, 0.9827, 0.9526], ["O", 0.4831, 0.9205, 0.862], ["Sc", 0.2287, 0.2637, 0.7672], ["O", 0.4574, 0.8775, 0.6786], ["O", 0.9159, 0.3799, 0.782], ["O", 0.5865, 0.412, 0.8278], ["P", 0.3505, 0.8372, 0.952], ["O", 0.3451, 0.3302, 0.9066], ["Sc", 0.5817, 0.822, 0.7887], ["O", 0.6987, 0.9044, 0.8692], ["O", 0.8609, 0.8301, 0.7574], ["O", 0.491, 0.997, 0.6295], ["O", 0.0162, 0.7339, 0.9214], ["P", 0.1208, 0.7741, 0.7074], ["O", 0.0181, 0.9994, 0.9659], ["O", 0.312, 0.3218, 0.671], ["O", 0.9721, 0.697, 0.722], ["O", 0.1087, 0.0442, 0.7607], ["O", 0.2654, 0.4447, 0.7925], ["O", 0.1787, 0.1696, 0.8151], ["O", 0.3968, 0.6285, 0.7007], ["O", 0.3176, 0.1871, 0.6265], ["Sc", 0.5749, 0.3779, 0.9393], ["Sc", 0.8664, 0.1001, 0.8872], ["P", 0.5247, 0.0276, 0.663], ["O", 0.5173, 0.4936, 0.9639], ["O", 0.7358, 0.1469, 0.8619], ["O", 0.0223, 0.2628, 0.747], ["Sc", 0.1117, 0.2982, 0.7011], ["O", 0.4772, 0.0817, 0.7319], ["P", 0.7273, 0.6612, 0.7619], ["O", 0.4133, 0.6921, 0.8145], ["O", 0.7853, 0.5019, 0.9243], ["O", 0.4514, 0.113, 0.6714], ["O", 0.6563, 0.9752, 0.8188], ["O", 0.6528, 0.346, 0.6269], ["P", 0.315, 0.3221, 0.6387], ["Sc", 0.0622, 0.9053, 0.8922], ["O", 0.1834, 0.3274, 0.626], ["O", 0.471, 0.6095, 0.8995], ["Sc", 0.8277, 0.0409, 0.6561], ["P", 0.0478, 0.0534, 0.8312], ["O", 0.3417, 0.6544, 0.6282], ["P", 0.918, 0.3227, 0.752], ["O", 0.5778, 0.3697, 0.7029], ["O", 0.5936, 0.9547, 0.7526], ["O", 0.9819, 0.1258, 0.6853], ["O", 0.3408, 0.1833, 0.9641], ["O", 0.9611, 0.8395, 0.6712], ["O", 0.4207, 0.3142, 0.7822], ["P", 0.0015, 0.9106, 0.7764], ["O", 0.0162, 0.5303, 0.6313], ["Sc", 0.7871, 0.4515, 0.719], ["O", 0.3966, 0.6784, 0.7625], ["Sc", 0.5128, 0.8177, 0.8951], ["O", 0.052, 0.8074, 0.7848], ["N", 0.8539, 0.4838, 0.6768], ["O", 0.9873, 0.9747, 0.6256], ["O", 0.3545, 0.2043, 0.8592], ["N", 0.6701, 0.8502, 0.6331], ["O", 0.8551, 0.6928, 0.6264], ["P", 0.3038, 0.604, 0.7906], ["O", 0.1987, 0.9365, 0.703], ["O", 0.7861, 0.1307, 0.9656], ["O", 0.2609, 0.0656, 0.9059], ["O", 0.9728, 0.1153, 0.849], ["O", 0.3519, 0.8255, 0.9199], ["Sc", 0.4162, 0.7898, 0.723], ["O", 0.2131, 0.7433, 0.7298], ["P", 0.9119, 0.6125, 0.9414], ["Sc", 0.3885, 0.3589, 0.8256], ["O", 0.5245, 0.2486, 0.9031], ["O", 0.9393, 0.2738, 0.9197], ["O", 0.9831, 0.4631, 0.7326], ["O", 0.0696, 0.946, 0.85], ["O", 0.2926, 0.2979, 0.7249], ["Sc", 0.4939, 0.7085, 0.6583], ["O", 0.3331, 0.6927, 0.9653], ["O", 0.592, 0.5936, 0.6725], ["O", 0.1188, 0.6916, 0.6777], ["O", 0.2212, 0.8502, 0.9648], ["N", 0.5034, 0.9783, 0.9638], ["Sc", 0.6665, 0.4622, 0.661], ["O", 0.6705, 0.9959, 0.9196], ["O", 0.9898, 0.5416, 0.9608], ["O", 0.6581, 0.6833, 0.7891], ["O", 0.8547, 0.6761, 0.9652], ["O", 0.944, 0.9541, 0.8049], ["P", 0.0081, 0.5246, 0.6659], ["Sc", 0.1628, 0.1319, 0.9403], ["P", 0.9842, 0.8375, 0.6403], ["O", 0.999, 0.0321, 0.9072], ["P", 0.0919, 0.3593, 0.9299], ["O", 0.4567, 0.4574, 0.6265], ["Sc", 0.0195, 0.6185, 0.7653], ["P", 0.6055, 0.1088, 0.7517], ["O", 0.3155, 0.4408, 0.8599], ["Sc", 0.624, 0.3596, 0.7914], ["P", 0.3795, 0.2066, 0.8905]]}, "structure_after_r2scan": {"lattice_angstrom": [[9.228, 5.328, 0.0], [-9.228, 5.328, 0.0], [0.0, 0.0, 46.269]], "sites_fractional": [["Si", 0.9995, 0.5013, 0.5958], ["Si", 0.1603, 0.8338, 0.5924], ["Si", 0.9941, 0.9959, 0.5894], ["Si", 0.1634, 0.3323, 0.5898], ["Si", 0.3354, 0.6655, 0.5943], ["Si", 0.3303, 0.1673, 0.5905], ["Si", 0.4922, 0.4935, 0.5901], ["Si", 0.665, 0.834, 0.5965], ["Si", 0.5007, 0.999, 0.5936], ["Si", 0.664, 0.3313, 0.592], ["Si", 0.832, 0.666, 0.5905], ["Si", 0.8358, 0.1666, 0.5924], ["C", 0.1658, 0.6675, 0.5814], ["C", 0.3316, 0.9995, 0.5804], ["C", 0.1624, 0.164, 0.5776], ["C", 0.3299, 0.4988, 0.5775], ["C", 0.4991, 0.8332, 0.5798], ["C", 0.4972, 0.3308, 0.5775], ["C", 0.662, 0.6635, 0.5802], ["C", 0.8296, 0.9974, 0.5783], ["C", 0.666, 0.1649, 0.5793], ["C", 0.8341, 0.4992, 0.5796], ["C", 0.9975, 0.8318, 0.5766], ["C", 0.9999, 0.3378, 0.5793], ["Si", 0.1664, 0.6665, 0.5391], ["Si", 0.3332, 0.9996, 0.5383], ["Si", 0.1657, 0.1661, 0.5371], ["Si", 0.3328, 0.5004, 0.5374], ["Si", 0.5005, 0.8335, 0.5389], ["Si", 0.4996, 0.3328, 0.5373], ["Si", 0.6654, 0.6664, 0.5384], ["Si", 0.8315, 0.9988, 0.538], ["Si", 0.6665, 0.1655, 0.5384], ["Si", 0.8342, 0.4997, 0.5384], ["Si", 0.9996, 0.8328, 0.5369], ["Si", 0.0, 0.335, 0.5382], ["C", 0.1667, 0.5, 0.5244], ["C", 0.3333, 0.8333, 0.5244], ["C", 0.1667, 1.0, 0.5244], ["C", 0.3333, 0.3333, 0.5244], ["C", 0.5, 0.6667, 0.5244], ["C", 0.5, 0.1667, 0.5244], ["C", 0.6667, 0.5, 0.5244], ["C", 0.8333, 0.8333, 0.5244], ["C", 0.6667, 1.0, 0.5244], ["C", 0.8333, 0.3333, 0.5244], ["C", 0.0, 0.6667, 0.5244], ["C", 0.0, 0.1667, 0.5244], ["Si", 0.1667, 0.5, 0.4834], ["Si", 0.3333, 0.8333, 0.4834], ["Si", 0.1667, 1.0, 0.4834], ["Si", 0.3333, 0.3333, 0.4834], ["Si", 0.5, 0.6667, 0.4834], ["Si", 0.5, 0.1667, 0.4834], ["Si", 0.6667, 0.5, 0.4834], ["Si", 0.8333, 0.8333, 0.4834], ["Si", 0.6667, 1.0, 0.4834], ["Si", 0.8333, 0.3333, 0.4834], ["Si", 0.0, 0.6667, 0.4834], ["Si", 0.0, 0.1667, 0.4834], ["C", 0.1667, 0.6667, 0.4698], ["C", 0.3333, 0.0, 0.4698], ["C", 0.1667, 0.1667, 0.4698], ["C", 0.3333, 0.5, 0.4698], ["C", 0.5, 0.8333, 0.4698], ["C", 0.5, 0.3333, 0.4698], ["C", 0.6667, 0.6667, 0.4698], ["C", 0.8333, 0.0, 0.4698], ["C", 0.6667, 0.1667, 0.4698], ["C", 0.8333, 0.5, 0.4698], ["C", 0.0, 0.8333, 0.4698], ["C", 0.0, 0.3333, 0.4698], ["Si", 0.1667, 0.6667, 0.429], ["Si", 0.3333, 0.0, 0.429], ["Si", 0.1667, 0.1667, 0.429], ["Si", 0.3333, 0.5, 0.429], ["Si", 0.5, 0.8333, 0.429], ["Si", 0.5, 0.3333, 0.429], ["Si", 0.6667, 0.6667, 0.429], ["Si", 0.8333, 0.0, 0.429], ["Si", 0.6667, 0.1667, 0.429], ["Si", 0.8333, 0.5, 0.429], ["Si", 0.0, 0.8333, 0.429], ["Si", 0.0, 0.3333, 0.429], ["C", 1.0, 0.5, 0.4155], ["C", 0.1667, 0.8333, 0.4155], ["C", 0.0, 0.0, 0.4155], ["C", 0.1667, 0.3333, 0.4155], ["C", 0.3333, 0.6667, 0.4155], ["C", 0.3333, 0.1667, 0.4155], ["C", 0.5, 0.5, 0.4155], ["C", 0.6667, 0.8333, 0.4155], ["C", 0.5, 1.0, 0.4155], ["C", 0.6667, 0.3333, 0.4155], ["C", 0.8333, 0.6667, 0.4155], ["C", 0.8333, 0.1667, 0.4155], ["Si", 1.0, 0.5, 0.3746], ["Si", 0.1667, 0.8333, 0.3746], ["Si", 0.0, 0.0, 0.3746], ["Si", 0.1667, 0.3333, 0.3746], ["Si", 0.3333, 0.6667, 0.3746], ["Si", 0.3333, 0.1667, 0.3746], ["Si", 0.5, 0.5, 0.3746], ["Si", 0.6667, 0.8333, 0.3746], ["Si", 0.5, 1.0, 0.3746], ["Si", 0.6667, 0.3333, 0.3746], ["Si", 0.8333, 0.6667, 0.3746], ["Si", 0.8333, 0.1667, 0.3746], ["C", 0.1667, 0.6667, 0.361], ["C", 0.3333, 0.0, 0.361], ["C", 0.1667, 0.1667, 0.361], ["C", 0.3333, 0.5, 0.361], ["C", 0.5, 0.8333, 0.361], ["C", 0.5, 0.3333, 0.361], ["C", 0.6667, 0.6667, 0.361], ["C", 0.8333, 0.0, 0.361], ["C", 0.6667, 0.1667, 0.361], ["C", 0.8333, 0.5, 0.361], ["C", 0.0, 0.8333, 0.361], ["C", 0.0, 0.3333, 0.361], ["H", 0.1667, 0.6667, 0.3379], ["H", 0.3333, 0.0, 0.3379], ["H", 0.1667, 0.1667, 0.3379], ["H", 0.3333, 0.5, 0.3379], ["H", 0.5, 0.8333, 0.3379], ["H", 0.5, 0.3333, 0.3379], ["H", 0.6667, 0.6667, 0.3379], ["H", 0.8333, 0.0, 0.3379], ["H", 0.6667, 0.1667, 0.3379], ["H", 0.8333, 0.5, 0.3379], ["H", 0.0, 0.8333, 0.3379], ["H", 0.0, 0.3333, 0.3379], ["Si", 0.995, 0.5072, 0.998], ["Si", 0.1769, 0.8377, 0.0005], ["Si", 0.0035, 0.0002, 0.0002], ["Si", 0.1643, 0.3333, 0.9966], ["Si", 0.3361, 0.6683, 0.0015], ["Si", 0.3388, 0.1727, 0.9997], ["Si", 0.5055, 0.4987, 0.9982], ["Si", 0.6679, 0.8325, 0.9996], ["Si", 0.5031, 0.0, 0.0022], ["Si", 0.666, 0.33, 0.0022], ["Si", 0.8353, 0.6683, 0.001], ["Si", 0.8281, 0.1615, 0.0008], ["C", 0.1662, 0.6659, 0.0131], ["C", 0.3372, 0.0043, 0.0138], ["C", 0.1687, 0.1711, 0.0128], ["C", 0.3338, 0.4987, 0.0111], ["C", 0.5009, 0.8322, 0.0151], ["C", 0.5016, 0.3344, 0.0147], ["C", 0.6686, 0.6675, 0.013], ["C", 0.8365, 0.9999, 0.0139], ["C", 0.6673, 0.1646, 0.0154], ["C", 0.833, 0.5014, 0.0141], ["C", 0.0059, 0.8337, 0.0131], ["C", 0.9977, 0.3366, 0.0098], ["Si", 0.1657, 0.6662, 0.0543], ["Si", 0.3341, 0.0011, 0.0546], ["Si", 0.1673, 0.1684, 0.0538], ["Si", 0.3334, 0.4989, 0.0535], ["Si", 0.5004, 0.833, 0.055], ["Si", 0.4999, 0.3336, 0.0546], ["Si", 0.6667, 0.6666, 0.054], ["Si", 0.8338, 0.9998, 0.0544], ["Si", 0.6662, 0.1656, 0.0553], ["Si", 0.8335, 0.5004, 0.0546], ["Si", 0.0014, 0.8334, 0.0543], ["Si", 0.9996, 0.3341, 0.0533], ["C", 0.1667, 0.5, 0.0679], ["C", 0.3333, 0.8333, 0.0679], ["C", 0.1667, 1.0, 0.0679], ["C", 0.3333, 0.3333, 0.0679], ["C", 0.5, 0.6667, 0.0679], ["C", 0.5, 0.1667, 0.0679], ["C", 0.6667, 0.5, 0.0679], ["C", 0.8333, 0.8333, 0.0679], ["C", 0.6667, 1.0, 0.0679], ["C", 0.8333, 0.3333, 0.0679], ["C", 0.0, 0.6667, 0.0679], ["C", 0.0, 0.1667, 0.0679], ["Si", 0.1667, 0.5, 0.1088], ["Si", 0.3333, 0.8333, 0.1088], ["Si", 0.1667, 1.0, 0.1088], ["Si", 0.3333, 0.3333, 0.1088], ["Si", 0.5, 0.6667, 0.1088], ["Si", 0.5, 0.1667, 0.1088], ["Si", 0.6667, 0.5, 0.1088], ["Si", 0.8333, 0.8333, 0.1088], ["Si", 0.6667, 1.0, 0.1088], ["Si", 0.8333, 0.3333, 0.1088], ["Si", 0.0, 0.6667, 0.1088], ["Si", 0.0, 0.1667, 0.1088], ["C", 0.1667, 0.6667, 0.1225], ["C", 0.3333, 0.0, 0.1225], ["C", 0.1667, 0.1667, 0.1225], ["C", 0.3333, 0.5, 0.1225], ["C", 0.5, 0.8333, 0.1225], ["C", 0.5, 0.3333, 0.1225], ["C", 0.6667, 0.6667, 0.1225], ["C", 0.8333, 0.0, 0.1225], ["C", 0.6667, 0.1667, 0.1225], ["C", 0.8333, 0.5, 0.1225], ["C", 0.0, 0.8333, 0.1225], ["C", 0.0, 0.3333, 0.1225], ["Si", 0.1667, 0.6667, 0.1633], ["Si", 0.3333, 0.0, 0.1633], ["Si", 0.1667, 0.1667, 0.1633], ["Si", 0.3333, 0.5, 0.1633], ["Si", 0.5, 0.8333, 0.1633], ["Si", 0.5, 0.3333, 0.1633], ["Si", 0.6667, 0.6667, 0.1633], ["Si", 0.8333, 0.0, 0.1633], ["Si", 0.6667, 0.1667, 0.1633], ["Si", 0.8333, 0.5, 0.1633], ["Si", 0.0, 0.8333, 0.1633], ["Si", 0.0, 0.3333, 0.1633], ["C", 1.0, 0.5, 0.1767], ["C", 0.1667, 0.8333, 0.1767], ["C", 0.0, 0.0, 0.1767], ["C", 0.1667, 0.3333, 0.1767], ["C", 0.3333, 0.6667, 0.1767], ["C", 0.3333, 0.1667, 0.1767], ["C", 0.5, 0.5, 0.1767], ["C", 0.6667, 0.8333, 0.1767], ["C", 0.5, 1.0, 0.1767], ["C", 0.6667, 0.3333, 0.1767], ["C", 0.8333, 0.6667, 0.1767], ["C", 0.8333, 0.1667, 0.1767], ["Si", 1.0, 0.5, 0.2177], ["Si", 0.1667, 0.8333, 0.2177], ["Si", 0.0, 0.0, 0.2177], ["Si", 0.1667, 0.3333, 0.2177], ["Si", 0.3333, 0.6667, 0.2177], ["Si", 0.3333, 0.1667, 0.2177], ["Si", 0.5, 0.5, 0.2177], ["Si", 0.6667, 0.8333, 0.2177], ["Si", 0.5, 1.0, 0.2177], ["Si", 0.6667, 0.3333, 0.2177], ["Si", 0.8333, 0.6667, 0.2177], ["Si", 0.8333, 0.1667, 0.2177], ["C", 0.1667, 0.6667, 0.2313], ["C", 0.3333, 0.0, 0.2313], ["C", 0.1667, 0.1667, 0.2313], ["C", 0.3333, 0.5, 0.2313], ["C", 0.5, 0.8333, 0.2313], ["C", 0.5, 0.3333, 0.2313], ["C", 0.6667, 0.6667, 0.2313], ["C", 0.8333, 0.0, 0.2313], ["C", 0.6667, 0.1667, 0.2313], ["C", 0.8333, 0.5, 0.2313], ["C", 0.0, 0.8333, 0.2313], ["C", 0.0, 0.3333, 0.2313], ["H", 0.1667, 0.6667, 0.2544], ["H", 0.3333, 0.0, 0.2544], ["H", 0.1667, 0.1667, 0.2544], ["H", 0.3333, 0.5, 0.2544], ["H", 0.5, 0.8333, 0.2544], ["H", 0.5, 0.3333, 0.2544], ["H", 0.6667, 0.6667, 0.2544], ["H", 0.8333, 0.0, 0.2544], ["H", 0.6667, 0.1667, 0.2544], ["H", 0.8333, 0.5, 0.2544], ["H", 0.0, 0.8333, 0.2544], ["H", 0.0, 0.3333, 0.2544], ["O", 0.8635, 0.1737, 0.6262], ["N", 0.7338, 0.2268, 0.7384], ["O", 0.129, 0.845, 0.628], ["O", 0.0737, 0.4268, 0.6781], ["O", 0.667, 0.3148, 0.9681], ["N", 0.2029, 0.4065, 0.9011], ["Sc", 0.3715, 0.1385, 0.7084], ["P", 0.6546, 0.9624, 0.8513], ["O", 0.6791, 0.0808, 0.6706], ["Sc", 0.4885, 0.487, 0.7095], ["O", 0.1654, 0.5965, 0.7877], ["N", 0.6661, 0.8469, 0.9633], ["P", 0.3616, 0.4435, 0.8905], ["O", 0.6696, 0.6062, 0.7348], ["N", 0.1535, 0.323, 0.958], ["N", 0.8063, 0.5414, 0.7705], ["O", 0.5692, 0.0998, 0.7823], ["P", 0.6667, 0.9852, 0.9525], ["O", 0.4966, 0.8813, 0.8625], ["Sc", 0.2678, 0.2543, 0.7703], ["O", 0.4361, 0.8707, 0.6773], ["O", 0.8779, 0.3124, 0.7855], ["O", 0.6352, 0.3644, 0.8298], ["P", 0.3544, 0.8345, 0.9519], ["O", 0.3814, 0.3153, 0.907], ["Sc", 0.5798, 0.8065, 0.7865], ["O", 0.7245, 0.8941, 0.8724], ["O", 0.8631, 0.8177, 0.7617], ["O", 0.4925, 0.997, 0.6292], ["O", 0.012, 0.7269, 0.9222], ["P", 0.1181, 0.7628, 0.7053], ["O", 0.0186, 0.9979, 0.9657], ["O", 0.3085, 0.321, 0.6712], ["O", 0.9737, 0.6942, 0.7217], ["O", 0.1075, 0.0438, 0.7607], ["O", 0.2692, 0.4315, 0.7847], ["O", 0.2071, 0.1622, 0.8172], ["O", 0.4375, 0.6418, 0.6997], ["O", 0.3203, 0.1901, 0.6267], ["Sc", 0.5715, 0.3663, 0.9401], ["Sc", 0.8838, 0.1112, 0.8866], ["P", 0.522, 0.019, 0.6626], ["O", 0.5184, 0.4887, 0.9639], ["O", 0.7375, 0.1218, 0.8599], ["O", 0.9918, 0.2364, 0.7438], ["Sc", 0.1024, 0.2778, 0.7033], ["O", 0.4605, 0.039, 0.7317], ["P", 0.7399, 0.6424, 0.7649], ["O", 0.4071, 0.6731, 0.811], ["O", 0.7799, 0.4966, 0.9246], ["O", 0.47, 0.1264, 0.671], ["O", 0.6715, 0.9363, 0.82], ["O", 0.6527, 0.3332, 0.626], ["P", 0.3118, 0.3216, 0.6389], ["Sc", 0.0545, 0.8945, 0.8931], ["O", 0.1794, 0.3234, 0.6261], ["O", 0.4766, 0.5901, 0.9018], ["Sc", 0.8287, 0.0291, 0.6553], ["P", 0.0679, 0.0551, 0.8326], ["O", 0.3472, 0.65, 0.6284], ["P", 0.8964, 0.2982, 0.7533], ["O", 0.5657, 0.3378, 0.7086], ["O", 0.6086, 0.9393, 0.7483], ["O", 0.9835, 0.1131, 0.6841], ["O", 0.3447, 0.181, 0.9645], ["O", 0.9605, 0.8362, 0.6711], ["O", 0.4577, 0.2986, 0.785], ["P", 0.0111, 0.9116, 0.778], ["O", 0.005, 0.511, 0.6322], ["Sc", 0.7814, 0.4575, 0.7224], ["O", 0.3965, 0.6741, 0.7593], ["Sc", 0.5314, 0.804, 0.8985], ["O", 0.0762, 0.8192, 0.7853], ["N", 0.8423, 0.4567, 0.6794], ["O", 0.9873, 0.9723, 0.6257], ["O", 0.3862, 0.1658, 0.8623], ["N", 0.6706, 0.8364, 0.6329], ["O", 0.8596, 0.6922, 0.6259], ["P", 0.3024, 0.5876, 0.7864], ["O", 0.1997, 0.9246, 0.7008], ["O", 0.7891, 0.1315, 0.9656], ["O", 0.2575, 0.0433, 0.9082], ["O", 0.998, 0.1254, 0.8493], ["O", 0.3611, 0.8177, 0.9199], ["Sc", 0.4234, 0.7935, 0.72], ["O", 0.2103, 0.7273, 0.7269], ["P", 0.9064, 0.6061, 0.942], ["Sc", 0.4407, 0.3185, 0.8286], ["O", 0.5286, 0.1999, 0.91], ["O", 0.9482, 0.2828, 0.9193], ["O", 0.9662, 0.4512, 0.7383], ["O", 0.0805, 0.9435, 0.8518], ["O", 0.2983, 0.2826, 0.7263], ["Sc", 0.5043, 0.6768, 0.6561], ["O", 0.3345, 0.6902, 0.9656], ["O", 0.5916, 0.5463, 0.6726], ["O", 0.1041, 0.6762, 0.6762], ["O", 0.225, 0.8487, 0.9643], ["N", 0.5055, 0.9771, 0.9637], ["Sc", 0.6369, 0.3854, 0.665], ["O", 0.677, 0.9994, 0.9196], ["O", 0.9863, 0.5401, 0.9614], ["O", 0.6416, 0.6549, 0.7872], ["O", 0.8485, 0.6716, 0.9652], ["O", 0.9607, 0.9581, 0.8068], ["P", 0.9965, 0.504, 0.667], ["Sc", 0.1672, 0.1269, 0.9405], ["P", 0.9846, 0.8339, 0.6403], ["O", 0.0078, 0.0362, 0.9072], ["P", 0.104, 0.3505, 0.928], ["O", 0.4512, 0.459, 0.6264], ["Sc", 0.0402, 0.6373, 0.763], ["P", 0.5961, 0.0809, 0.7508], ["O", 0.3719, 0.4227, 0.8589], ["Sc", 0.6788, 0.3261, 0.7926], ["P", 0.3953, 0.1709, 0.8941]]}, "definitions": "The barrier for holes is the channel's valence edge less the insulator's, and that for electrons is the insulator's conduction edge less the channel's. By our own rule, the glass's valence edge passes over one filled level for every 20 anions, which in oxides usually puts it 0.2 to 0.7 eV under the highest, and with nitrogen can put it further. Its conduction edge passes over up to as many empty levels that are spread over fewer than ten atoms.", "run_times": ["r²SCAN and HSE06 on the channel's crystal (8 atoms): 8 s on 16 vCPUs (Intel Xeon).", "melt, quench and vibrations of the glass with PET-MAD, 6 runs (110 atoms): 1,606 to 2,238 s each on 4 vCPUs (AMD EPYC).", "r²SCAN relaxation of the glass in the DFT code, 6 runs (110 atoms): 210 to 949 s each on 16 vCPUs (AMD EPYC).", "levels of the glass in the DFT code, once with HSE06 and twice with dielectric-dependent PBE0, 6 runs (110 atoms): 282 to 519 s each on 16 vCPUs (AMD EPYC, Intel Xeon).", "melt and quench of the insulator on the channel with PET-MAD, 10 runs (284 atoms): 813 to 2,156 s each on 16 vCPUs (AMD EPYC, Intel Xeon).", "r²SCAN relaxation of the stack in the DFT code, 10 runs (380 atoms): 261 to 883 s each on 16 vCPUs (AMD EPYC, Intel Xeon)."]}